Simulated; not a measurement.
{"formula": "Hf3NbO", "space_group": "Pm-3m", "property": "surface energy and work function", "of": {"face": "(1 1 1)", "terminations": ["Hf3Nb, with O at 1.28 Å beneath it as cut", "O, with Hf3Nb at 1.28 Å beneath it as cut"]}, "method": {"name": "r²SCAN on a slab", "program": "dft", "known_error": "In our r²SCAN tests, work functions were 0.2 eV too low on average and up to 0.7 (37 faces of 16 crystals), and five elements' mean surface energies within 21% of measurement; compounds' are untested."}, "notes": ["The surface stress is rough: in our test on one face of a metal, it went from 0.8 to 1.9 N/m with the mesh and the thickness.", "The cut breaks 17.6 Hf–Hf (3.14 Å), 17.6 Hf–Nb (3.14 Å) and 8.8 Hf–O (2.22 Å) bonds per nm², for the two new faces together.", "The slab's two sides differ, so its energy and stress are their means, and any pair of numbers is in the order of the terminations.", "The slab is bare and stoichiometric. A learned potential (PET-OMat) chose its cut and starting positions, from which r²SCAN relaxed it, with its middle held. A reconstruction may have been missed, and no other thickness was tried.", "The values leave out spin–orbit coupling."], "values": {"mean_surface_energy_J_per_m2": 2.0, "work_function_eV": [4.48, 4.18], "mean_tensile_surface_stress_averaged_over_directions_N_per_m": 2.0, "outer_atoms_move_out_from_slab_middle_A": [{"Hf": -0.04, "Nb": -0.19}, {"O": -0.22}]}, "structure": {"cell": {"a": 4.442}, "sites": [["Hf", "3c", 0, 0.5, 0.5], ["Nb", "1a", 0, 0, 0], ["O", "1b", 0.5, 0.5, 0.5]], "relaxed_in": "r²SCAN", "starting_structure": "a calculated one from the Alexandria database", "slab": {"atoms": 30, "thickness_A": 15.4, "surface_cell": {"a": 6.28, "b": 6.28, "gamma": 60.0}}}, "ground_state": {"method": "r²SCAN", "program": "dft", "energy_above_hull_meV_per_atom": 87, "magnetic_order": "none"}, "notes_on_the_results": {"notes": ["Another cut of this face gives 2.02 J/m²."]}, "run_times": {"this_property": ["The learned potential PET-OMat, first guess at the structure, which DFT may not use (5 atoms): 11 s on 4 vCPUs (AMD EPYC).", "The learned potential PET-OMat, screening and relaxations of candidate slabs, 3 runs (at most 112 atoms): from 47 s (1 face) to 2.2 min (7 faces) on 16 vCPUs (AMD EPYC), summing to 4.1 min.", "r²SCAN relaxation in a fixed cell (20 atoms, 81 k-points, cell with vacuum, 5 steps): 53 s on 4 vCPUs (Intel Xeon 6975P-C).", "r²SCAN relaxation in a fixed cell (30 atoms, 36 k-points, cell with vacuum, 5 steps): 2.0 min on 16 vCPUs (Intel Xeon).", "r²SCAN single point (20 atoms, 169 k-points, cell with vacuum): 53 s on 16 vCPUs (Intel Xeon).", "r²SCAN single point, 3 runs: from 10 s (5 atoms, 2,535 k-points) to 2.9 min (30 atoms, 81 k-points, cell with vacuum) on 4 vCPUs, summing to 3.5 min.", "r²SCAN relaxation in a fixed cell, 3 runs (cell with vacuum, 5 steps): from 53 s (25 atoms, 54 k-points) to 5.0 min (60 atoms, 24 k-points) on 16 vCPUs, summing to 7.1 min.", "r²SCAN single point, 3 runs: from 23 s (10 atoms, 1,323 k-points) to 89 s (25 atoms, 117 k-points, cell with vacuum) on 16 vCPUs (AMD EPYC), summing to 3.3 min.", "r²SCAN single point, 2 runs: 37 s (5 atoms, 2,457 k-points) and 3.5 min (10 atoms, 1,170 k-points) on 4 vCPUs.", "r²SCAN single point (60 atoms, 45 k-points, cell with vacuum): 5 s on one H100 GPU.", "Together these used 5.2 vCPU-hours and 5 s of an H100.", "These runs were for 5 cuts of its faces together."]}}